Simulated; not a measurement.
{"formula": "Sr2LaGaO5", "space_group": "Fmmm", "property": "point defect", "of": {"defect": "Mg on Ga's site"}, "method": {"name": "HSE06 supercell at one k-point, with the atoms held where r²SCAN left them after a search in PBEsol, and corrected for its size", "program": "VASP 6.6.1, with our DFT code for the band gap and the permittivities, and pydefect 0.10.1 for the correction", "known_error": "Only two deep acceptors' levels were checked, which were 0.06 and 0.13 eV deeper than measured; it binds localised holes less deeply than our study in r²SCAN, by up to 2 eV in the widest gaps."}, "notes": ["Charges from +1 to −1 were calculated, in a supercell of 72 atoms whose images lie 9.7 Å apart. There, at one mean-value k-point, away from Γ, VASP relaxed twelve defect structures with PBEsol, and then, with r²SCAN, the best at each charge that the defect held. A relaxation stops, often at its first step in the second functional, once it is predicted to gain under 4 meV more in the first or 8 meV in the second, and that gain is counted. One that runs out of steps may have up to 50 meV left. The size correction (after Kumagai and Oba) uses a static permittivity of 36 to 53 by axis.", "This Mg has no valence electron left to give once the defect's charge is −1, so at +1 the further holes are on the host's atoms. Only the nearest neighbours are listed, so longer bonds may be left out.", "The remaining notes are on the crystal's structure and ground state.", "The gap in r²SCAN is typically 20 to 30% too narrow, by our tests."], "caution": "Some of these results are doubtful; see the notes after them.", "values": {"host_band_gap_eV": 4.99, "stable_charges": null, "transition_levels": [{"charges": "+1/-1", "above_valence_band_eV": null, "below_conduction_band_eV": null}]}, "structure": {"cell": {"a": 9.583, "b": 9.702, "c": 11.353}, "sites": [["Sr", "8f", 0.25, 0.25, 0.25], ["Sr", "8g", 0.1734, 0, 0], ["La", "8h", 0, 0.3208, 0], ["Ga", "8i", 0, 0, 0.2486], ["O", "8e", 0.25, 0.25, 0], ["O", "16m", 0, 0.1474, 0.1463], ["O", "16n", 0.1429, 0, 0.356]], "relaxed_in": "r²SCAN", "starting_structure": "a calculated one from the Materials Project"}, "ground_state": {"method": "r²SCAN", "program": "our DFT code", "energy_above_hull_meV_per_atom": 4, "magnetic_order": "none"}, "notes_on_the_results": {"notes": ["VASP then ran HSE06 on four of the defect's structures and on the perfect cell, with the atoms held. Those are the states that were stable in r²SCAN or might become so, and the hybrid hasn't tested any other charge. The valence-band top is the perfect cell's highest level, moved by r²SCAN's step from its k-point to the true top, and the gap of 5.0 eV is HSE06's by our DFT code.", "As the Fermi level rises through the gap, the defect's charge seems to go from +1 to −1. (+1/−1) isn't settled: at a charge of 0, the study in r²SCAN, with self-interaction taken out, traps its hole, and the hybrid binds it less than that study does, and by under 0.6 eV if at all, on a structure from that study. Whatever that state's energy, the charges +1 and −1 cross 0.78 eV above the valence-band top and 4.21 eV below the conduction-band bottom, so the acceptor level is at least that deep. The charge of +1 may not be stable at all, since the state at a charge of 0 may lie lower.", "Counting from the valence-band top, the study from r²SCAN's energies, in the same gap, has (+1/0) unsettled at 0.34 eV; (0/−1) at 0.84 eV. That study's energy at a charge of 0 isn't plain r²SCAN's, whose self-interaction tends to spread a carrier. The trapped hole's energy is taken from its orbital, as calculated in the same structure without that carrier.", "At a charge of −1, it has 4 O at 1.93 Å, where Ga had 4 O at 1.84 Å. At a charge of +1, it has 5 O at 1.90 to 2.14 Å, where Ga had 4 O at 1.84 Å, and lies 0.6 Å off the site, and one O atom has moved 1.1 Å towards the defect's site, and two O have formed a bond of 1.52 Å.", "With self-interaction taken out, the study in r²SCAN traps a hole 0.84 eV from the valence-band top, at a charge of 0. Methods can differ by half an eV or more on such a carrier, even on one structure.", "Much of the conduction-band bottom lies on La, whose 4f levels r²SCAN misplaces, so the defect's levels are less sure than usual.", "These further numbers aren't settled. A state at a charge of 0 isn't counted, since a carrier is bound less than in r²SCAN with its self-interaction taken out. If it is counted, then by HSE06's own states, at +1, 0 and −1, the metastable (0/−1) lies 0.58 eV above the valence-band top.", "HSE06 often makes so wide a gap too narrow, by a few tenths of an eV or, in the widest, by over 2 eV, so levels may lie further from one edge or both than is given, and one just inside the true gap may be missed."]}, "run_times": {"this_property": ["Our DFT code, r²SCAN single point (18 atoms, 32 k-points): 14 s on 4 vCPUs (Intel Xeon).", "Our DFT code, HSE06 single point with band energies (18 atoms, 3×3×3 k-mesh, bands at 2 k-points): 72 s on 16 vCPUs (Intel Xeon).", "Our DFT code, r²SCAN single point with band energies (18 atoms, 75 k-points, bands at 4 k-points): 26 s on 4 vCPUs (Intel Xeon).", "Our DFT code, r²SCAN DFPT Γ-point phonons, permittivity and Born charges with their ground state (18 atoms, 32 k-points, further k-points of its own for the field's response): 35 s on 16 vCPUs (AMD EPYC).", "pydefect, finite-size charge corrections, 21 runs: 2 to 4 s each on 4 vCPUs, summing to 52 s.", "Its runs, timed or not, include those on the perfect crystal, and the semilocal search for the defect's structures."]}}